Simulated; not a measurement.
{"formula": "Rb4BaPu3O12", "space_group": "R-3", "property": "relaxed structure and formation energy", "method": {"name": "r²SCAN+U (U = 1 eV on Pu)", "program": "dft", "known_error": "On 18 oxides and halides of Np and Pu in our tests, each left out of the fit of its elements' energies, it missed measured formation enthalpies by 0.04 eV per atom on average, but, partly against estimated enthalpies, it put some halides 0.05 to 0.27 too low."}, "notes": ["A learned potential took the relaxation's first steps, and DFT finished it. No distortion of lower symmetry was looked for, except any that an order of spins or orbitals brings, so the crystal may be unstable against one.", "The values with spin–orbit coupling rest on a further run, with no atom moved and the spins started along c. All the others leave it out.", "The hull is built from a list of measured and predicted phases of these elements, in the same method. Most of those were relaxed by a learned potential and then loosely by DFT, which in a few left the potential's cell as it was.", "The energies of the metals with a U, and of O₂, F₂ and Cl₂, each have a shift that is fitted to measured formation enthalpies.", "The density takes Pu's mass number as 244.", "A label such as Rb1 counts that element's sites, in the structure's order.", "The formation energy is relative to bcc Rb, bcc Ba, Pu's fitted energy and O₂'s fitted energy.", "Our list of phases has no other structure of this formula, so none was compared.", "The moments on plutonium are the spins alone, without the orbital moment, which opposes the spin and is usually as large or larger. The real moments on plutonium, and their order, may be quite different, or they may vanish.", "Plutonium has no stable isotope, so this crystal is radioactive.", "The formation energy isn't corrected for spin–orbit coupling.", "In our tests on NpO₂ and PuO₂, the gap in r²SCAN+U was 0.9 to 1.4 eV too narrow (against the measured gaps in McCleskey et al., J. Appl. Phys. 113, 013515, 2013).", "r²SCAN+U can choose the wrong magnetic order, or give one to a crystal that really has none."], "caution": "Some of these results are doubtful; see the notes after them.", "values": {"formation_energy_eV_per_atom": -2.578, "energy_above_hull_meV_per_atom": 30, "band_gap_eV": 1.11, "gap_is_direct": false, "least_direct_gap_eV": 1.24, "density_g_per_cm3": 6.76, "volume_Å3_per_atom": 17.24, "magnetic_order": "ferromagnetic", "kind_of_order_is_decided_in_this_method": true, "net_moment_μB_per_formula_unit": 6.0, "band_gap_with_spin_orbit_eV": 1.13, "dimensions_of_bonding": 3, "is_polar": false, "nearest_neighbours_Å": {"Pu–O": 1.88, "Ba–O": 2.54, "Rb–O": 3.09}, "neighbours": {"Rb1": "12 O (6 at 3.12 and 6 at 3.13 Å) [RbO₁₂ cuboctahedron]", "Rb2": "12 O at 3.09 to 3.20 Å [RbO₁₂ cuboctahedron]", "Ba": "6 O at 2.54 Å [BaO₆ octahedron]", "Pu": "6 O (2 at 1.88, 2 at 2.09 and 2 at 2.33 Å) [PuO₆ octahedron, uneven bonds]", "O1": "2 Pu at 2.09 and 2.33 Å (178° apart) and 4 Rb at 3.09 to 3.16 Å", "O2": "1 Pu at 1.88 Å, 1 Ba at 2.54 Å and 4 Rb at 3.09 to 3.20 Å"}, "shortest_distances_of_other_pairs_Å": {"Rb–Ba": 3.82, "Rb–Pu": 3.82}, "lowest_mixture_of_other_formulas": [{"formula": "Rb2PuO4", "space_group": "I4/mmm", "share_of_atoms": 0.7, "formation_energy_eV_per_atom": -2.441, "structure_is_from": "the Materials Project"}, {"formula": "BaPuO4", "space_group": "Pbcm", "share_of_atoms": 0.3, "formation_energy_eV_per_atom": -2.996, "structure_is_by_analogy": true}], "energy_above_that_mixture_meV_per_atom": 30}, "structure": {"cell": {"a": 12.497, "c": 7.646}, "sites": [["Rb", "3a", 0, 0, 0], ["Rb", "9e", 0.5, 0, 0], ["Ba", "3b", 0, 0, 0.5], ["Pu", "9d", 0.5, 0, 0.5], ["O", "18f", 0.0108, 0.2559, 0.995], ["O", "18f", 0.0906, 0.1902, 0.6935]], "relaxed_in": "r²SCAN+U (U = 1 eV on Pu)", "before_relaxation": {"source": "a calculated one from the Alexandria database", "space_group": "Im-3m", "cell": {"a": 8.902}, "sites": [["Rb", "8c", 0.25, 0.25, 0.25], ["Ba", "2a", 0, 0, 0], ["Pu", "6b", 0, 0.5, 0.5], ["O", "12d", 0.25, 0, 0.5], ["O", "12e", 0.2867, 0, 0]]}}, "notes_on_the_results": {"notes": ["The crystal's relaxation began in space group Im-3m with 20 atoms in the primitive cell, and didn't keep that symmetry.", "Through its 6 O, Ba shares corners with 6 Pu. Through its 6 O, Pu shares corners with 2 Ba and 4 Pu (Pu–O–Pu 178°). That count leaves out Rb.", "Occupations of the f shells' natural orbitals, out of 1 for each spin, with U = 1 eV on Pu: Pu, majority 0.99, 0.98, 0.59, 0.41, 0.26, 0.22, 0.19 and minority 0.43, 0.26, 0.19, 0.15, 0.13, 0.08, 0.00. These 5f orbitals are found without spin–orbit coupling, which would mix them, so the real states are combinations of them.", "The electrons with a U may settle in several states, and this is the lowest that a search found in this cell. The orbitals with a U have less symmetry than the starting structure, and the atoms were free to follow. An order of f orbitals can distort a crystal far more here than it really does.", "The band gap is indirect, from a point near k = (1, 0, 0.14) to the zone-boundary point k = (0, 1, 0.5). Both edges of the gap belong to the majority spin. The least direct gap within one spin lies at a point near k = (0, 1, 0.3). Here k is in the reciprocal axes of the conventional cell."]}, "run_times": {"relaxation_and_ground_state": ["The learned potential PET-OMat, first guess at the structure, which DFT may not use (20 atoms): 8 s on 4 vCPUs (Intel Xeon).", "r²SCAN+U single point, 10 runs (20 atoms): from 18 s (3×3×3 k-mesh, light settings) to 2.0 min (3×3×3 k-mesh, spin-polarised) on 4 vCPUs (Intel Xeon), summing to 8.9 min.", "r²SCAN+U single point, 6 runs (spin-polarised): from 22 s (40 atoms, 16 k-points, light settings) to 70 s (40 atoms, 10 k-points, light settings) on 16 vCPUs, summing to 4.1 min.", "r²SCAN+U search for the lowest filling of the orbitals, 3 runs (20 atoms, 2×2×2 k-mesh, spin-polarised, light settings): 46 s to 9.8 min each on 4 vCPUs (Intel Xeon), summing to 12 min.", "r²SCAN+U relaxation, 6 runs (spin-polarised): from 1.9 min (20 atoms, 5×5×5 k-mesh, 2 steps) to 69 min (40 atoms, 80 k-points, 6 steps) on 16 vCPUs (Intel Xeon), summing to 84 min.", "r²SCAN+U single point with band energies, 3 runs (20 atoms, spin-polarised): from 31 s (3×3×3 k-mesh, bands at 16 k-points) to 1.7 min (160 k-points, bands at 57 k-points) on 16 vCPUs (Intel Xeon), summing to 3.4 min.", "r²SCAN+U+SOC single point with band energies (20 atoms, 3×3×3 k-mesh, bands at 16 k-points): 2.7 min on 16 vCPUs (Intel Xeon).", "Together these used 26 vCPU-hours."]}}